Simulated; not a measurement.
{"formula": "BaZnOS", "space_group": "Cmcm", "property": "an insulator's gap by GW with its levels iterated, and r²SCAN's screening held", "method": {"name": "evGW₀, starting from the crystal as relaxed in r²SCAN", "program": "VASP 6.6.1; our DFT code", "as_run": ["evGW₀, by VASP on top of our DFT code's G₀W₀, on the structure that r²SCAN relaxed in our DFT code, without spin–orbit coupling or phonons. The levels in G are iterated, while the orbitals and the screening stay r²SCAN's."], "by_quantity": ["band gap, least direct gap: evGW₀"], "in_general": "The quasiparticle levels are put back into the Green's function until they reproduce themselves, while the orbitals and the screening stay r²SCAN's. That suits s and p semiconductors, and fails where r²SCAN's bands are poor. Spin–orbit coupling and phonons are left out. On nine simple solids it missed measured gaps, with phonons' effect removed, by 0.1 eV on average and 0.4 at worst. Our DFT code calculates the first step and VASP the further cycles. Our own scripts extrapolate the first step in plane waves and k-points, add the cycles' change, and interpolate onto denser bands."}, "notes": ["evGW₀, by VASP on top of our DFT code's G₀W₀, on the structure that r²SCAN relaxed in our DFT code, without spin–orbit coupling or phonons. The levels in G are iterated, while the orbitals and the screening stay r²SCAN's."], "structure": {"cell": {"a": 3.954, "b": 12.904, "c": 6.124}, "sites": [["Ba", "4c", 0, 0.3926, 0.25], ["Zn", "4c", 0, 0.0971, 0.25], ["O", "4a", 0, 0, 0], ["S", "4c", 0, 0.6918, 0.25]], "relaxed_in": "r²SCAN", "starting_structure": "a measured one from the Crystallography Open Database"}, "values": {"band_gap_by_evGW₀_in_eV": 4.2, "least_direct_gap_by_evGW₀_in_eV": 4.43}, "notes_on_the_results": {"notes": ["Band gap by evGW₀: 4.20 eV, indirect, from Γ to the zone-boundary point k = (0, 1, 0). The least direct gap is 4.43 eV, at Γ. Here k is in the reciprocal axes of the conventional cell.", "Between the two edge states r²SCAN gives a gap of 2.69 eV, one step of GW from it gives 3.98 and evGW₀ gives 4.20.", "One step keeps only the share Z of the correction, 0.78 at the top and 0.83 at the bottom, and iterating the levels restores part of the rest.", "Convergence: the first step is our DFT code's, extrapolated in its k-mesh and basis, with a remainder that is fitted to higher cutoffs in small cells. What the cycles add to it is VASP's, on 12 k-points with the screening cut off at 100 eV. The numerical error is about ±0.10 eV, its largest part from the first step's extrapolations."], "on_the_method": {"caveats": ["The numerical error is about ±0.10 eV, its largest part from the first step's extrapolations."], "uncertainty_of_the_calculation": {"band gap": "0.1 eV"}}}, "run_times": {"this_calculation": ["Our DFT code, G₀W₀@r²SCAN quasiparticle energies with their ground state, 4 runs (8 atoms): from 12 s (6 k-points, 389 bands, 100 eV screening cutoff) to 39 s (6 k-points, 794 bands, 165 eV screening cutoff) on 4 vCPUs (Intel Xeon), summing to 1.7 min.", "Our DFT code, G₀W₀@r²SCAN quasiparticle energies with their ground state, 2 runs (8 atoms): 23 s (6 k-points, 1,529 bands, 260 eV screening cutoff) and 65 s (72 k-points, 389 bands, 100 eV screening cutoff) on 16 vCPUs.", "Our DFT code, r²SCAN single point with band energies, 2 runs (8 atoms, 60 k-points): 5 s (bands at 18 k-points) and 5 s (bands at 1 k-point) on 4 vCPUs (AMD EPYC)."]}}